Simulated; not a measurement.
{"formula": "Rb2AuSbBr6", "space_group": "P1", "property": "Mössbauer parameters", "of": {"nucleus": "197Au"}, "method": {"name": "r²SCAN+rVV10", "program": "dft", "known_error": "Those of linear gold(I) were 11 to 38% too small, and those of square-planar gold(III) up to 1.9 mm/s off, most of all where the measured one is near zero."}, "notes": ["Spin–orbit coupling is left out, which can move the gradients at and beside Au and Sb. In our tests it moved some heavy elements' by next to nothing, and Bi's in Bi₂Se₃ by over half.", "The remaining notes are on the crystal's structure and ground state.", "In our tests on compounds of Rh, Ir, Pd, Pt or Au with oxygen or a halogen, the gap in r²SCAN+rVV10 was typically 30 to 50% narrower than HSE06's, which may itself be too wide."], "caution": "The crystal's structure or ground state is in some doubt; see the notes after the results.", "values": {"sites": {"Au": {"isomer_shift_mm_per_s": null, "quadrupole_splitting_mm_per_s": -3.8, "Vzz_1e21_V_per_m2": -35.5, "asymmetry": 0.25, "Vzz_axis": "towards a neighbouring Br"}}}, "structure": {"cell": {"a": 8.109, "b": 7.955, "c": 7.69, "alpha": 120.12, "beta": 90.25, "gamma": 119.64}, "sites": [["Rb", "1a", 0, 0, 0], ["Rb", "1a", 0.4538, 0.9754, 0.4503], ["Au", "1a", 0.2172, 0.5297, 0.5511], ["Sb", "1a", 0.7499, 0.5092, 0.2204], ["Br", "1a", 0.0439, 1.0019, 0.4624], ["Br", "1a", 0.4423, 0.0314, 0.0205], ["Br", "1a", 0.5542, 0.5257, 0.9605], ["Br", "1a", 0.5537, 0.6463, 0.5526], ["Br", "1a", 0.8927, 0.4588, 0.5525], ["Br", "1a", 0.9861, 0.4295, 0.0039]], "relaxed_in": "r²SCAN+rVV10", "starting_structure": "a calculated one from the Alexandria database"}, "ground_state": {"method": "r²SCAN+rVV10", "program": "dft", "energy_above_hull_meV_per_atom": 62, "magnetic_order": "none"}, "notes_on_the_results": {"notes": ["The parameters are for atoms at rest. Velocities are for the γ ray of 77.3 keV. The splitting has the sign of eQVzz, for the ground level's tabulated quadrupole moment Q of +547 mb (Stone, IAEA, INDC(NDS)-0833, 2021).", "At Au the isomer shift comes out as +0.17 mm/s.", "By Löwdin's projections in the DFT code, Au's d orbitals hold 9.75 electrons, and dxy + dx²−y² − (dxz + dyz)/2 − dz² is +0.21, with z along the axis of Vzz. These counts move charge from anions to cations, so they compare only between sites with like neighbours, and to about 0.03 electron. A positive imbalance makes Vzz more positive, but uneven p orbitals, which aren't counted, often outweigh it.", "The isomer shift is against a source in Pt, from the density at the nucleus by a straight line that is fitted to the measured shifts of 12 sites. It misses those by nearly a fifth of their range, so the shift isn't given as a value.", "The remaining notes are on the crystal's structure and ground state.", "The crystal's relaxation moved far from the starting structure."]}, "run_times": {"this_property": ["r²SCAN+rVV10 single point with electric field gradients (10 atoms, 5×5×5 k-mesh): 59 s on 4 vCPUs (Intel Xeon).", "r²SCAN+rVV10 single point (10 atoms, 5×5×5 k-mesh): 28 s on 16 vCPUs (Intel Xeon).", "Together these used 11 vCPU-minutes."]}}